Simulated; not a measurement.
{"formula": "Tl2ZrF6", "space_group": "P4_2/mnm", "property": "Bader charges", "method": {"name": "r²SCAN, with Bader's analysis of the density", "program": "our DFT code", "known_error": "In our tests on over 100 crystals, our DFT code's and VASP's mean charges of an element differed by 0.01 e in the median, and by about 0.3 e at most, in perchlorates, where our DFT code's match a calculation with all the electrons."}, "notes": ["A Bader charge is not an oxidation state: in a salt it's usually smaller, and in an alloy it also counts how the atoms share the space.", "Our own script averages the atoms' charges, and gives any maximum of the density on a bond between two like atoms of a non-metal or metalloid to those atoms.", "The values leave out spin–orbit coupling.", "The remaining notes are on the crystal's structure and ground state.", "The gap of a halide in r²SCAN is typically 25 to 35% too narrow, by our tests.", "With spin–orbit coupling a gap in r²SCAN is usually too narrow, so it needn't be nearer the real one than the gap without."], "caution": "The crystal's structure or ground state is in some doubt; see the notes after the results.", "values": {"mean_charges_e": {"Tl": 0.91, "Zr": 2.87, "F": -0.78}, "mean_basin_volumes_Å3": {"Tl": 32.5, "Zr": 9.9, "F": 17.9}}, "structure": {"cell": {"a": 5.678, "c": 11.965}, "sites": [["Tl", "4e", 0, 0, 0.3371], ["Zr", "2a", 0, 0, 0], ["F", "4f", 0.2523, 0.2523, 0], ["F", "8j", 0.3275, 0.3275, 0.3774]], "relaxed_in": "r²SCAN", "starting_structure": "a calculated one from the Open Quantum Materials Database"}, "ground_state": {"method": "r²SCAN", "program": "our DFT code", "energy_above_hull_meV_per_atom": 44, "magnetic_order": "none"}, "notes_on_the_results": {"notes": ["The basins leave out 5% of the cell, where the density is under 0.001 electrons per bohr³.", "The remaining notes are on the crystal's structure and ground state.", "The crystal lies 44 meV per atom above another structure of this formula, one built by analogy with a form of K₂ZrF₆, in space group C2/c."]}, "run_times": {"this_property": ["Our DFT code, r²SCAN single point with Bader charges (18 atoms, 100 k-points): 23 s on 4 vCPUs (Intel Xeon)."]}}